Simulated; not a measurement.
{"material": "amorphous SiO₂/largely crystalline HfO₂ with an oxide layer of 50% Ac and 50% Zr", "family": "dipole layers between amorphous silica and largely crystalline hafnia", "design": {"dopant": "Zr", "codopant": "Ac", "share": 50}, "added_cations_1e14_per_cm2": {"Ac": 3.63, "Zr": 3.63}, "method": "Learned potentials made this structure. NEP89 quenched the two films, and PET-MAD relaxed them, and then, with every mass set to 25 u, melted the middle of the stack at 5000 K, held it at 3200 K for 4.5 ps, cooled it to 1400 K in 9 ps and then to 100 K, and relaxed it. r²SCAN at 500 eV (PAW, Γ point, dipole correction) then relaxed it for up to 12 steps, towards 0.12 eV/Å. Atoms tagged 0 stayed where the potentials put them, and those tagged 2 moved as one body. The undoped stacks' and crystalline oxides' values were calculated beforehand in the DFT code, with the same PAW files. A threshold shift is the vacuum step of a blank, which is the same stack with a layer of HfO₂, less this stack's.", "check_against_measurements": "This method missed its check: for six elements, differences between mean shifts were 0.32 V off, where 0.25 was allowed and predicting no change gives 0.44. That supports a large change's direction, and not its size. The other quantities are unchecked. No measured shift was compared for Ac. No measured shift was compared for Zr.", "limits": "There is no silicon channel, gate metal or fixed charge, and the layer was put at the interface by hand. The potentials have no explicit long-range electrostatics. PET-MAD's energies favour large dipoles more than r²SCAN's do, so it probably exaggerates differences between layers. The slab's free faces can set its gap. The melt's height is fixed by an assumed volume for each oxide, which the added thickness mostly repeats.", "note": "This is one small glass. Its step scatters from glass to glass by 0.6 to 1.2 V, depending on the layer, so only the mean of many is a prediction. A state's shares are as the DFT code divides it among the atoms, and another division would give other shares.", "zero_of_the_shifts": "The blank only adds HfO₂ to HfO₂, which should shift nothing, yet its vacuum step lies 0.26 ± 0.05 V from that of the stack with no layer, for an unknown cause. So the zero of these shifts is unsure by about that much, and those from the blank were mostly more negative than the measured ones.", "threshold_shift_of_all_cells_V": {"mean": -0.488, "standard_error": 0.071, "cells": 126, "mean_from_the_stack_with_no_layer": -0.225}, "left_out_of_the_mean_because": "the gap was under 0.2 eV", "r2SCAN": {"vacuum_step_hafnia_less_silica_eV": -1.272, "slab_gap_eV": 0.016, "highest_filled_state_shares": {"Si": 0.02, "O": 0.95, "Hf": 0.02, "Zr": 0.0, "Ac": 0.01}, "lowest_empty_state_shares": {"Si": 0.05, "O": 0.9, "Hf": 0.05, "Zr": 0.0, "Ac": 0.01}, "threshold_shift_V": -0.207, "largest_force_left_eV_per_angstrom": 0.102, "dopants": {"Ac": {"effective_coordination_number": 5.93, "oxygen_bond_angstrom": 2.525, "share_of_its_oxygens_on_Si": 0.23, "share_of_its_oxygens_on_Hf": 0.77}, "Zr": {"effective_coordination_number": 5.62, "oxygen_bond_angstrom": 2.093, "share_of_its_oxygens_on_Si": 0.32, "share_of_its_oxygens_on_Hf": 0.74}}, "Si_O_Si_bridges": 42, "oxygens_on_one_Si": 11, "O_O_bonds": 0}, "structure_from_the_learned_potentials": {"cell_angstrom": [10.5, 10.5, 30.0], "elements": "Si O Si O O O O O O Si O O Si O O O Si O O O Si O O O Si O O O O O Si O Si Si Si Si Si Si O O O O O Si Si O O O Si O O Si O Si Si O O Si O Si O O O O Si O O O O O Si O O Hf O O O O O O O O Hf Hf O Hf O O Hf O O O O O O O O O Hf Hf Hf Hf Hf Hf Hf O Hf O O O O O Hf Hf Hf Hf O O O Hf O O O Hf O O O Hf O O O O O Hf Hf O O O O Hf O Hf O O O O O Zr O Ac Zr Ac O O Zr O Ac O O O O Ac O O O Zr", "tags": "0010100110000100011111110000010100001110001101101101011001100100011011102112212211121121212121122212121112211112112122112222112222121221121212211111111111111111111111", "positions_angstrom": [[4.132, 8.754, 6.129], [2.688, 8.373, 5.427], [10.341, 8.028, 14.886], [7.721, 10.191, 6.49], [9.696, 9.234, 13.983], [3.812, 10.216, 6.737], [1.936, 1.716, 6.247], [1.623, 1.489, 10.646], [5.663, 8.863, 10.927], [5.612, 3.394, 6.841], [0.353, 2.418, 8.337], [10.269, 0.332, 6.843], [8.254, 7.881, 8.664], [1.527, 3.966, 11.17], [8.756, 3.938, 8.099], [3.432, 5.638, 8.547], [9.342, 2.672, 8.93], [1.07, 7.739, 13.726], [2.607, 6.009, 12.591], [4.187, 2.552, 10.488], [6.866, 7.854, 11.4], [9.682, 2.774, 10.523], [4.298, 2.283, 15.763], [1.444, 6.364, 10.28], [0.407, 1.832, 6.799], [3.043, 1.366, 8.516], [9.001, 9.326, 8.647], [4.945, 4.82, 6.417], [0.233, 7.231, 5.748], [10.473, 5.424, 12.56], [9.237, 6.753, 6.187], [3.495, 7.954, 9.844], [8.638, 3.799, 6.472], [2.546, 6.866, 9.172], [3.883, 5.871, 6.992], [1.753, 7.31, 6.274], [1.347, 5.482, 11.677], [4.062, 8.933, 10.984], [3.726, 10.477, 10.681], [9.83, 2.774, 5.971], [2.514, 5.866, 6.097], [5.71, 3.415, 8.445], [1.51, 2.087, 17.487], [2.603, 7.491, 13.382], [7.04, 8.724, 6.271], [4.386, 10.012, 14.948], [1.432, 0.388, 14.657], [8.46, 1.379, 8.452], [5.338, 3.632, 10.05], [3.358, 8.532, 12.384], [4.424, 7.41, 7.017], [8.224, 9.681, 13.52], [5.634, 8.903, 5.467], [9.44, 5.175, 13.816], [0.651, 2.604, 11.291], [9.16, 6.843, 7.81], [8.917, 5.226, 5.759], [3.137, 1.353, 10.116], [7.789, 7.376, 10.108], [3.354, 1.25, 6.948], [6.888, 8.104, 7.792], [8.02, 4.57, 13.319], [7.098, 3.296, 6.175], [4.581, 2.198, 6.436], [8.854, 0.055, 7.602], [7.141, 1.159, 18.132], [8.178, 0.777, 13.304], [1.863, 7.658, 7.894], [7.864, 8.821, 12.215], [6.204, 6.668, 12.209], [1.637, 1.804, 13.952], [8.114, 7.74, 5.524], [9.233, 1.604, 24.519], [6.001, 2.468, 17.089], [9.147, 1.56, 15.983], [6.424, 1.602, 24.569], [9.234, 5.107, 24.516], [7.705, 8.653, 20.817], [1.494, 3.353, 22.757], [3.989, 8.603, 24.52], [3.498, 5.111, 18.061], [2.998, 5.312, 20.779], [2.628, 6.436, 16.595], [0.028, 10.351, 24.146], [9.284, 8.595, 16.286], [4.831, 4.788, 19.528], [3.984, 1.609, 24.515], [8.403, 1.785, 20.769], [7.861, 1.604, 23.046], [8.811, 9.759, 18.473], [4.025, 6.852, 22.56], [5.753, 0.138, 20.151], [9.24, 8.605, 24.519], [9.636, 3.97, 14.949], [1.606, 2.939, 15.107], [3.981, 5.107, 24.52], [6.423, 5.102, 24.57], [4.019, 3.36, 22.56], [7.978, 2.51, 14.359], [5.278, 6.854, 24.146], [9.222, 3.692, 20.337], [2.613, 5.105, 23.044], [4.303, 1.531, 20.031], [1.535, 6.573, 20.333], [8.77, 6.971, 20.461], [6.744, 3.354, 22.756], [0.031, 6.854, 24.141], [1.208, 4.795, 16.83], [10.498, 5.29, 20.512], [0.864, 9.978, 18.467], [2.43, 1.436, 20.883], [9.27, 3.352, 22.562], [2.9, 3.507, 16.761], [1.709, 10.13, 20.227], [7.861, 5.104, 23.045], [7.723, 0.154, 19.875], [9.273, 10.352, 22.562], [1.174, 5.104, 24.567], [5.359, 3.103, 20.409], [10.353, 8.289, 18.014], [1.174, 1.603, 24.573], [6.43, 8.605, 24.571], [6.747, 10.353, 22.754], [5.274, 3.354, 24.144], [6.199, 4.212, 18.078], [10.479, 8.109, 20.283], [6.749, 6.855, 22.759], [5.281, 10.352, 24.144], [1.497, 10.354, 22.757], [4.024, 10.35, 22.563], [6.932, 3.692, 15.709], [9.274, 6.855, 22.559], [3.334, 10.305, 19.113], [2.616, 8.605, 23.046], [2.61, 1.604, 23.046], [9.318, 3.612, 18.36], [7.944, 5.072, 20.866], [1.5, 6.856, 22.752], [2.575, 8.441, 20.876], [0.024, 3.352, 24.146], [6.177, 6.572, 15.356], [7.866, 8.604, 23.047], [1.181, 8.602, 24.569], [5.939, 6.395, 19.591], [9.485, 6.548, 14.74], [3.489, 7.383, 14.727], [4.167, 2.342, 18.192], [4.857, 1.299, 14.12], [3.131, 1.853, 13.26], [7.677, 5.654, 16.885], [5.375, 8.373, 15.642], [4.937, 8.438, 19.447], [6.348, 9.059, 17.288], [0.446, 2.2, 12.844], [7.948, 10.29, 16.578], [6.121, 2.63, 13.337], [2.479, 10.343, 16.607], [3.93, 7.97, 17.179], [6.636, 1.19, 15.545], [1.597, 7.093, 18.451], [7.18, 9.292, 14.754], [5.416, 5.016, 13.625], [1.03, 7.965, 16.17], [8.989, 6.828, 18.516], [3.577, 4.969, 15.52], [10.464, 3.048, 16.685]]}, "structure_after_r2SCAN": {"cell_angstrom": [10.5, 10.5, 30.0], "elements": "Si O Si O O O O O O Si O O Si O O O Si O O O Si O O O Si O O O O O Si O Si Si Si Si Si Si O O O O O Si Si O O O Si O O Si O Si Si O O Si O Si O O O O Si O O O O O Si O O Hf O O O O O O O O Hf Hf O Hf O O Hf O O O O O O O O O Hf Hf Hf Hf Hf Hf Hf O Hf O O O O O Hf Hf Hf Hf O O O Hf O O O Hf O O O Hf O O O O O Hf Hf O O O O Hf O Hf O O O O O Zr O Ac Zr Ac O O Zr O Ac O O O O Ac O O O Zr", "tags": "0010100110000100011111110000010100001110001101101101011001100100011011102112212211121121212121122212121112211112112122112222112222121221121212211111111111111111111111", "positions_angstrom": [[4.132, 8.754, 6.129], [2.688, 8.373, 5.427], [10.663, 8.18, 14.697], [7.721, 10.191, 6.49], [9.979, 9.197, 13.585], [3.812, 10.216, 6.737], [1.936, 1.716, 6.247], [1.658, 1.496, 10.663], [5.773, 8.906, 10.66], [5.612, 3.394, 6.841], [0.353, 2.418, 8.337], [10.269, 0.332, 6.843], [8.254, 7.881, 8.664], [1.608, 4.017, 11.04], [8.756, 3.938, 8.099], [3.432, 5.638, 8.547], [9.342, 2.672, 8.93], [1.394, 7.786, 13.602], [2.847, 6.011, 12.433], [4.182, 2.6, 10.459], [7.023, 8.128, 11.36], [9.726, 2.797, 10.522], [4.501, 2.174, 15.835], [1.442, 6.43, 10.271], [0.407, 1.832, 6.799], [3.043, 1.366, 8.516], [9.001, 9.326, 8.647], [4.945, 4.82, 6.417], [0.233, 7.231, 5.748], [10.705, 5.497, 12.588], [9.237, 6.753, 6.187], [3.533, 7.962, 9.78], [8.638, 3.799, 6.472], [2.546, 6.866, 9.172], [3.883, 5.871, 6.992], [1.753, 7.31, 6.274], [1.497, 5.515, 11.625], [4.185, 8.97, 10.836], [3.804, 10.512, 10.618], [9.83, 2.774, 5.971], [2.514, 5.866, 6.097], [5.71, 3.415, 8.445], [1.827, 2.298, 17.506], [2.903, 7.488, 13.228], [7.04, 8.724, 6.271], [4.722, 10.086, 14.636], [1.586, 0.457, 14.509], [8.46, 1.379, 8.452], [5.264, 3.704, 9.988], [3.606, 8.576, 12.281], [4.424, 7.41, 7.017], [8.549, 9.881, 13.325], [5.634, 8.903, 5.467], [9.664, 5.348, 13.831], [0.718, 2.672, 11.238], [9.16, 6.843, 7.81], [8.917, 5.226, 5.759], [3.158, 1.368, 10.1], [7.888, 7.407, 10.152], [3.354, 1.25, 6.948], [6.888, 8.104, 7.792], [8.262, 4.724, 13.306], [7.098, 3.296, 6.175], [4.581, 2.198, 6.436], [8.854, 0.055, 7.602], [7.474, 1.258, 18.015], [8.634, 0.991, 13.303], [1.863, 7.658, 7.894], [7.949, 9.324, 11.94], [6.464, 7.143, 12.47], [1.84, 1.891, 13.844], [8.114, 7.74, 5.524], [9.844, 1.886, 24.38], [6.324, 2.541, 16.992], [9.416, 1.772, 15.967], [7.035, 1.884, 24.43], [9.845, 5.388, 24.378], [8.302, 8.894, 20.701], [2.105, 3.635, 22.618], [4.6, 8.884, 24.381], [3.926, 5.282, 17.876], [3.539, 5.546, 20.652], [3.011, 6.585, 16.413], [0.639, 10.633, 24.007], [9.797, 8.988, 16.043], [5.192, 4.864, 19.356], [4.595, 1.891, 24.376], [8.89, 2.03, 20.62], [8.472, 1.886, 22.907], [9.239, 9.955, 18.311], [4.636, 7.134, 22.421], [6.234, 0.236, 20.043], [9.851, 8.887, 24.381], [9.888, 4.157, 14.959], [1.853, 2.926, 15.11], [4.592, 5.388, 24.382], [7.034, 5.384, 24.431], [4.63, 3.642, 22.421], [8.246, 2.692, 14.305], [5.889, 7.135, 24.007], [9.726, 3.95, 20.228], [3.224, 5.386, 22.905], [4.764, 1.589, 19.918], [2.074, 6.828, 20.183], [9.4, 7.246, 20.347], [7.355, 3.635, 22.618], [0.642, 7.135, 24.002], [1.592, 4.954, 16.683], [11.033, 5.564, 20.363], [1.326, 10.158, 18.309], [2.943, 1.619, 20.76], [9.881, 3.634, 22.424], [3.225, 3.621, 16.737], [2.157, 10.303, 20.069], [8.472, 5.386, 22.907], [8.199, 0.359, 19.747], [9.884, 10.634, 22.423], [1.786, 5.386, 24.428], [5.63, 3.281, 20.601], [10.795, 8.508, 17.793], [1.785, 1.884, 24.434], [7.041, 8.887, 24.432], [7.358, 10.634, 22.615], [5.884, 3.636, 24.005], [6.748, 4.04, 18.277], [11.08, 8.404, 20.152], [7.36, 7.136, 22.62], [5.892, 10.634, 24.005], [2.108, 10.636, 22.619], [4.635, 10.632, 22.424], [7.119, 3.84, 15.692], [9.885, 7.137, 22.421], [3.785, 10.534, 18.911], [3.227, 8.886, 22.907], [3.221, 1.886, 22.908], [9.73, 3.889, 18.266], [8.484, 5.37, 20.728], [2.111, 7.137, 22.613], [3.137, 8.69, 20.72], [0.635, 3.634, 24.007], [6.465, 6.645, 15.414], [8.477, 8.886, 22.908], [1.792, 8.884, 24.43], [6.318, 6.445, 19.134], [9.745, 6.737, 14.705], [3.861, 7.355, 14.524], [4.57, 2.719, 18.271], [5.111, 1.441, 14.031], [3.346, 1.965, 13.201], [7.924, 5.761, 17.055], [5.798, 8.49, 15.382], [5.375, 8.578, 19.15], [6.738, 9.182, 17.066], [0.624, 2.387, 12.836], [8.304, 10.452, 16.437], [6.398, 2.744, 13.269], [2.891, 10.472, 16.414], [4.261, 8.214, 16.907], [6.925, 1.308, 15.42], [2.069, 7.265, 18.288], [7.567, 9.436, 14.584], [5.707, 5.205, 13.604], [1.388, 8.021, 16.003], [9.465, 7.109, 18.384], [3.885, 4.969, 15.389], [10.757, 3.194, 16.619]]}, "run_times": ["melt and quench of 2 cells with the learned potential PET-MAD, 64 runs (166 atoms): 3,029 to 5,940 s each on 4 vCPUs (AMD EPYC, Intel Xeon).", "r²SCAN relaxation, 128 runs (166 atoms): 300 to 3,095 s each on 16 vCPUs (AMD EPYC, Intel Xeon).", "HSE06 single point, 4 runs (166 atoms): 790 to 1,558 s each on 16 vCPUs (AMD EPYC, Intel Xeon)."]}